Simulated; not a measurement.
{"formula": "BaTaF7", "space_group": "Pa-3", "property": "point defect", "of": {"defect": "interstitial F"}, "method": {"name": "r²SCAN supercell at one k-point, searched from several starting structures in PBEsol, corrected for its size, and set against HSE06's band edges", "program": "VASP 6.6.1, with our DFT code for the band edges and the permittivity, and pydefect 0.10.1 for the correction"}, "notes": ["Charges from +1 to −1 were calculated, in a supercell of 72 atoms whose images lie 9.9 Å apart. There, at one mean-value k-point, away from Γ, VASP relaxed nine defect structures with PBEsol, and then, with r²SCAN, the best at each charge that the defect held. A relaxation stops, often at its first step in the second functional, once it is predicted to gain under 4 meV more in the first or 8 meV in the second, and that gain is counted. One that runs out of steps may have up to 50 meV left. The size correction (after Kumagai and Oba) uses a static permittivity of 10.0.", "The remaining notes are on the crystal's structure and ground state.", "The gap of a halide in r²SCAN is typically 25 to 35% too narrow, by our tests."], "caution": "Some of these results are doubtful; see the notes after them.", "values": {"host_band_gap_eV": 8.06, "stable_charges": [1, 0, -1], "transition_levels": [{"charges": "+1/0", "above_valence_band_eV": 1.87, "below_conduction_band_eV": 6.19}, {"charges": "0/-1", "above_valence_band_eV": 2.53, "below_conduction_band_eV": 5.53}], "formation_energy_with_fermi_level_at_valence_band_top_eV": {"+1": 0.49, "0": 2.36, "-1": 4.89}, "formation_energy_with_fermi_level_in_mid_gap_eV": 0.86, "growth_for_these_energies": {"favours_the_defect": "most", "chemical_potentials_from_elements_at_0_K_eV": {"F": -1.09}, "in_equilibrium_with": ["F₂ gas at 1000 K and 1 bar"]}, "opposite_growth": {"chemical_potentials_from_elements_at_0_K_eV": {"F": -4.42}, "in_equilibrium_with": ["elemental Ta", "solid BaF₂ from the Materials Project"], "adds_to_formation_energy_eV": 3.33}, "unpaired_electrons": {"+1": 0, "0": 1, "-1": 0}, "capture_of_a_carrier": {"charge_before": 0, "captures": "electron", "zero_phonon_line_eV": 5.53, "relaxation_energy_eV": 2.44, "mean_phonon_energy_meV": 48, "huang_rhys_factor": null, "classical_barrier_to_nonradiative_capture_eV": 0.98, "emission_peak_if_radiative_eV": 3.09, "emission_width_at_300_K_eV": 0.94}}, "structure": {"cell": {"a": 9.908}, "sites": [["Ba", "4a", 0, 0, 0], ["Ba", "4b", 0.5, 0.5, 0.5], ["Ta", "8c", 0.2234, 0.2234, 0.2234], ["F", "8c", 0.3358, 0.3358, 0.3358], ["F", "24d", 0.0529, 0.1178, 0.2561], ["F", "24d", 0.1008, 0.1348, 0.7747]], "relaxed_in": "r²SCAN", "starting_structure": "a calculated one from the Materials Project"}, "ground_state": {"method": "r²SCAN", "program": "our DFT code", "energy_above_hull_meV_per_atom": 0, "magnetic_order": "none"}, "notes_on_the_results": {"notes": ["Aligned by the mean electrostatic potential, HSE06's valence-band top lies 1.09 eV below r²SCAN's, and its conduction-band bottom 0.48 eV above r²SCAN's, whose gap is 6.49 eV with the supercell's settings. These values leave out spin–orbit coupling, which narrows the ground state's gap by 0.06 eV. Unless it is said below, a deep level stays put while those edges move, so its depth changes by that edge's shift.", "At a charge of −1, it has 1 Ta at 2.00 Å, 4 F at 2.26 to 2.42 Å and 2 Ba at 2.70 to 2.77 Å. At a charge of 0, with one unpaired electron and 75% of the atoms' spin on two F, it has 3 F at 1.97 to 2.37 Å and 1 Ta at 2.20 Å, and one F atom has moved 0.9 Å away from it. At a charge of +1, it has 2 F at 1.66 to 1.78 Å.", "From its element at 0 K, whatever else that would form, it costs 1.09 eV less.", "At a charge of 0 the defect can capture an electron from the conduction-band bottom, which frees 5.53 eV. The atoms then move, by 10.5 amu^½ Å in mass-weighted distance, and give 2.44 eV to phonons, so the emission peaks at 3.09 eV. Of that relaxation, 0.58 eV is the correction for the cell's size, mostly for the ions' polarisation beyond it. The motion and its forces are only those within the cell. By the forces that set off that motion, the phonons' mean energy is 48 meV, and so the Huang–Rhys factor is 51. That makes the band 0.80 eV wide at half its height in the cold, and 0.94 eV at 300 K. The two states' parabolas cross 0.98 eV up, which is the classical barrier to capture without light. Any error in HSE06's gap passes into these energies. Stiff modes rule the phonons' mean energy, and far softer ones the atoms' motion, so that Huang–Rhys factor can't be trusted. The electron is taken from its band's edge, though by this method it first traps itself in this crystal, by 1.36 eV, which would lower the zero-phonon line by as much. In our tests in GaN, this method's emission peaks were 0.15 to 0.9 eV too low.", "F₂ is taken as no richer than at 1000 K and 1 bar, and all else is at 0 K. With the Fermi level less than 3.17 eV below the conduction-band bottom its energy is below zero, so it would form until it had pushed the Fermi level back.", "By this method, the last hole at a charge of +1 is bound hardly more deeply, if at all, than one that traps itself in the perfect crystal, which gains 1.89 eV with its self-interaction avoided. So it may belong or pass to the host, and that charge may not be stable. Each charge's spin was chosen at a k-point that splits degenerate levels, and in PBEsol unless another came close there, so a higher one may be the true one. Only its likeliest places were calculated, so a lower one may have been missed. Only the nearest neighbours are listed, so longer bonds may be left out. HSE06 often makes so wide a gap too narrow, by a few tenths of an eV or, in the widest, by over 2 eV, so levels may lie further from one edge or both than is given, and one just inside the true gap may be missed. The edges' error also passes into the formation energies of charged states, and of those with a shallow or localised carrier.", "The remaining notes are on the crystal's structure and ground state.", "Learned potentials relaxed some other structures of this formula and put them higher, and DFT didn't calculate them, so one may still be lower."], "on_the_method": {"known_error": "This sort of defect wasn't checked systematically, but donors' levels deeper than 0.1 eV were 0.4 eV from measured ones on average, and anion vacancies' 0.6 eV; formation energies were 0.5 eV off for Schottky and Frenkel pairs, nearly all in halides, and a like calculation of neutral oxygen vacancies was 0.8 eV off."}}, "run_times": {"this_property": ["Our DFT code, r²SCAN single point (72 atoms, 3×3×3 k-mesh): 11 s on 16 vCPUs (AMD EPYC).", "Our DFT code, HSE06 single point with band energies (72 atoms, 2×2×2 k-mesh, bands at 2 k-points): 5.7 min on 32 vCPUs (AMD EPYC).", "Our DFT code, r²SCAN single point with band energies (72 atoms, 3×3×3 k-mesh, bands at 4 k-points): 15 s on 16 vCPUs (AMD EPYC).", "Our DFT code, r²SCAN DFPT Γ-point phonons, permittivity and Born charges with their ground state (72 atoms, 3×3×3 k-mesh, further k-points of its own for the field's response): 5.8 min on 16 vCPUs (AMD EPYC).", "pydefect, finite-size charge corrections, 11 runs: 2 s each on 4 vCPUs (Intel Xeon), summing to 22 s.", "Its runs, timed or not, include those on the perfect crystal, and any on an element, but not those behind its hull of competing phases."]}}